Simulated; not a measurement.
{"formula": "Ba2TeSe", "space_group": "R3m", "property": "electric field gradients and quadrupole couplings", "method": {"name": "r²SCAN+rVV10", "program": "dft", "known_error": "In our tests on 74 crystals, 83 quadrupole couplings of various elements lay typically 10% from the measured ones, and within 25% four times in five, though small ones can be far off."}, "notes": ["The gradients are for atoms at rest. Vzz is the tensor's principal value of largest size. A coupling is the size of eQVzz/h, for the isotope's tabulated quadrupole moment Q (Stone, IAEA, INDC(NDS)-0833, 2021). A site's number counts its element's sites in the structure's order.", "Spin–orbit coupling is left out, which can move the gradients at and beside Te. In our tests it moved some heavy elements' by next to nothing, and Bi's in Bi₂Se₃ by over half.", "The remaining notes are on the crystal's structure and ground state.", "The gap in r²SCAN+rVV10 is typically 20 to 30% too narrow, by our tests.", "With spin–orbit coupling a gap in r²SCAN+rVV10 is usually too narrow, so it needn't be nearer the real one than the gap without."], "caution": "The crystal's structure or ground state is in some doubt; see the notes after the results.", "values": {"sites": {"Ba1": {"Vzz_1e21_V_per_m2": -4.22, "asymmetry": 0.0, "Vzz_axis": "along c", "isotope": "137Ba", "quadrupole_coupling_size_MHz": 24.1, "highest_NQR_line_MHz": 12.0}, "Ba2": {"Vzz_1e21_V_per_m2": 0.022, "asymmetry": 0.0, "Vzz_axis": "along c", "isotope": "137Ba", "quadrupole_coupling_size_MHz": 0.127, "highest_NQR_line_MHz": 0.064}, "Te": {"Vzz_1e21_V_per_m2": 1.4, "asymmetry": 0.0}, "Se": {"Vzz_1e21_V_per_m2": -0.7, "asymmetry": 0.0}}}, "structure": {"cell": {"a": 4.686, "c": 24.909}, "sites": [["Ba", "3a", 0, 0, 0], ["Ba", "3a", 0, 0, 0.1599], ["Te", "3a", 0, 0, 0.5794], ["Se", "3a", 0, 0, 0.7478]], "relaxed_in": "r²SCAN+rVV10", "starting_structure": "a calculated one from the Alexandria database"}, "ground_state": {"method": "r²SCAN+rVV10", "program": "dft", "energy_above_hull_meV_per_atom": 102, "magnetic_order": "none"}, "notes_on_the_results": {"notes": ["The remaining notes are on the crystal's structure and ground state.", "Another structure of this formula, one from Alexandria in space group R-3m, lies 90 meV per atom below the crystal."]}, "run_times": {"this_property": ["r²SCAN+rVV10 single point with electric field gradients (4 atoms, 256 k-points): 14 s on 4 vCPUs (Intel Xeon)."]}}